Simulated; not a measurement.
{"formula": "C3H2AgN3O3", "space_group": "P2_1/c", "property": "orbital make-up of the electronic states", "method": {"name": "r²SCAN+rVV10, with Löwdin's projections of the states", "program": "our DFT code", "known_error": "In our tests on 61 crystals, our DFT code and VASP agreed within 0.05 eV on a centre and 1 point on a share nine times in ten, but another choice of orbitals often changes a share by 10 to 60% of itself, and typically moves a centre by 0.1 eV, or by 0.3 for an early metal's d and 0.7 for a metal's p."}, "notes": ["Our DFT code projects the states on free atoms' orbitals, made orthogonal by Löwdin's method, and our own script averages over energy, so counts and shares are approximate.", "A shell's centre is the mean energy of the middle 80% of its filled states, over all its element's atoms, and its marks are the means around their 10% and 90% points. Its count includes its share of the bonds, so a formally empty shell has one too.", "Energies are from the valence-band top, and states are counted down to −12 eV. A shell may have gaps between its marks, so its centre is a mean and needn't be a level. Weight in a distant band can pull a mark far out, and the centre too.", "The shares of the highest filled and the lowest empty state are means over any states that are degenerate with them. Those within 0.3 eV can differ, since a flatter band nearby can outweigh that state.", "The rest of the states lies in shells that aren't named, such as most elements' outer s, or in no orbital, as between the atoms. Most metals' empty p shells aren't projected on, so their neighbours' counts and shares take in part of that weight.", "The remaining notes are on the crystal's structure and ground state.", "r²SCAN+rVV10 puts Cu's and Ag's filled d levels too high, so such a compound's gap is typically 0.6 to 1.1 eV too narrow, and can close."], "caution": "Some of these results are doubtful; see the notes after them.", "structure": {"cell": {"a": 3.418, "b": 15.458, "c": 9.511, "beta": 97.01}, "sites": [["Ag", "4e", 0.2441, 0.0751, 0.1745], ["C", "4e", 0.2506, 0.0852, 0.6535], ["C", "4e", 0.4171, 0.1478, 0.7591], ["C", "4e", 0.3995, 0.6175, 0.6115], ["O", "4e", 0.2107, 0.231, 0.134], ["O", "4e", 0.2899, 0.0052, 0.6817], ["O", "4e", 0.4272, 0.7158, 0.1634], ["N", "4e", 0.0578, 0.1118, 0.5323], ["N", "4e", 0.2655, 0.5887, 0.5031], ["N", "4e", 0.4013, 0.2366, 0.7425], ["H", "4e", 0.0283, 0.1759, 0.5126], ["H", "4e", 0.0652, 0.568, 0.0406]], "relaxed_in": "r²SCAN+rVV10", "starting_structure": "a measured one from the Crystallography Open Database"}, "values": {"filled_shells": {"Ag 4d": {"electrons_per_atom": 9.9, "centre_eV": -1.38, "lower_mark_eV": -3.2, "upper_mark_eV": -0.4}, "C 2p": {"electrons_per_atom": 2.1, "centre_eV": -5.45, "lower_mark_eV": -10.0, "upper_mark_eV": -1.0}, "O 2p": {"electrons_per_atom": 4.5, "centre_eV": -3.7, "lower_mark_eV": -8.3, "upper_mark_eV": -0.9}, "N 2p": {"electrons_per_atom": 3.2, "centre_eV": -5.6, "lower_mark_eV": -9.1, "upper_mark_eV": -1.2}, "H 1s": {"electrons_per_atom": 0.5, "centre_eV": -8.16, "lower_mark_eV": -10.8, "upper_mark_eV": -5.4}}, "shares_within_0.3_eV_of_the_valence_band_top_percent": {"Ag 4d": 40, "C 2p": 20, "O 2p": 19, "N 2p": 17, "the rest": 4}, "shares_within_0.3_eV_of_the_conduction_band_bottom_percent": {"N 2p": 41, "O 2p": 40, "C 2p": 13, "Ag 4d": 1, "the rest": 6}, "shares_of_the_highest_filled_state_percent": {"O 2p": 30, "Ag 4d": 30, "C 2p": 26, "N 2p": 13, "the rest": 1}, "shares_of_the_lowest_empty_state_percent": {"O 2p": 42, "N 2p": 38, "C 2p": 12, "Ag 4d": 1, "the rest": 7}}, "ground_state": {"method": "r²SCAN+rVV10", "program": "our DFT code", "energy_above_hull_meV_per_atom": 456, "magnetic_order": "none"}, "notes_on_the_results": {"notes": ["What a shell has below the lowest energy that is counted, as in the 2s bands of N, O and F, is left out, so its count can be short. That limit may run through a band here, so the marks and centres of C 2p and H 1s may depend on it."]}, "run_times": {"this_property": ["Our DFT code, r²SCAN+rVV10 single point with density of states (48 atoms, 72 k-points, 384-point k-mesh for the density of states): 1.8 min on 16 vCPUs (AMD EPYC)."]}}